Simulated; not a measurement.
{"formula": "Mg6RhPd", "space_group": "I4/mmm", "property": "optical response and colour of a metal", "method": {"name": "r²SCAN", "program": "dft", "known_error": "In our tests on 21 metals, its reflectance near 633 nm missed the measured one by 4 percentage points in the median, but by 19 to 28 in copper, TiN and AuAl₂, and in an earlier test by 38 in VN."}, "notes": ["The spectrum is that of independent particles, without local fields or spin–orbit coupling. The free electrons' damping isn't calculated, but taken as 0.1 eV. The transitions between bands are smeared by 0.1 eV, and their lifetimes, which would smooth peaks and dips, are left out.", "A reflectance is a flat surface's at normal incidence, and the colour is that of its mirror reflection in daylight. They and ε are means over polarisations. The film is free-standing and has that mean ε, and the sunlight is AM1.5G. The sphere is far smaller than the wavelength, and a value for a range is a mean over photon energy. The dip is the lowest clear local minimum from 390 to 750 nm, and its place is only rough.", "The lowest plasmon is taken as the first energy at which ε₁ rises through zero with an ε₂ under 2, or under 5 if that zero is sharp. The strongest peak of energy loss can lie far higher. Over 8 eV ε₁ often grazes zero, so the plasmon can be many eV wide, and another zero could have counted. Its energy hasn't been tested against measurement."], "structure": {"cell": {"a": 4.49, "c": 14.803}, "sites": [["Mg", "4e", 0, 0, 0.2455], ["Mg", "8g", 0, 0.5, 0.101], ["Rh", "2a", 0, 0, 0], ["Pd", "2b", 0, 0, 0.5]], "relaxed_in": "r²SCAN", "starting_structure": "a calculated one from the Alexandria database"}, "values": {"unscreened_plasma_energy_of_free_electrons_eV": 5.49, "least_unscreened_plasma_energy_over_polarisations_eV": 4.94, "polarisation_of_plasmon_and_onset": "across c", "lowest_plasmon_eV": 11.14, "interband_onset_eV": null, "reflectance_percent": {"450 nm": 68, "550 nm": 62, "633 nm": 63, "650 nm": 65}, "permittivity_at_633_nm": {"ε1": -8.7, "ε2": 14}, "dip_in_reflectance": {"wavelength_nm": 600, "reflectance_percent": 61}, "interband_ε2": {"0.5 eV": 84, "0.75 eV": 48, "1 eV": 35, "1.25 eV": 31, "1.5 eV": 19, "2 eV": 14, "3 eV": 8.2, "5 eV": 2.8}, "plasmonic_quality_−ε1/ε2_at_633_nm": 0.61, "colour_CIELAB": {"L*": 83, "a*": 1, "b*": -5, "C*": 5}, "sunlight_absorbed_by_an_opaque_piece_percent": 28, "daylight_through_a_10_nm_film_percent": 25, "width_of_hyperbolic_range_eV": 0.0, "absorption_of_a_small_sphere_in_water_um2_per_um3": {"400 to 700 nm": 16, "700 to 1350 nm": 4.0}, "mean_interband_ε2_from_800_to_2500_nm": 39}, "ground_state": {"method": "r²SCAN", "program": "dft", "energy_above_hull_meV_per_atom": 36, "magnetic_order": "none"}, "notes_on_the_results": {"notes": ["The free electrons' plasma energy is 5.49 eV (5.7 across c and 4.9 along c). The plasmon is given for light polarised across c, where the crystal conducts best. With the transitions between bands, the lowest plasmon lies at 11.14 eV, where that polarisation's ε₁ rises through zero and ε₂, with the free electrons' part, is 1.0.", "For light polarised across c, the ε₂ of the transitions between bands is already over 1 at 0.3 eV, the lowest energy that is looked at, so no onset is given. A clear window, in which it stays under 1 just above the plasmon, is looked for only where the plasmon lies under 5 eV.", "At 633 nm, by axis, ε is −6.2 + 14i across c and −14 + 14i along c. Depending on the polarisation, it reflects 59% across c and 71% along c, a contrast of 12 points.", "The absorption of a small sphere of it in water has no strong, clear peak between 0.5 and 5 eV, but rises to 190 μm² per μm³ by 5 eV. The sphere's plasmon needs ε₁ near −3.5 and a small ε₂."]}, "run_times": {"this_property": ["r²SCAN single point with independent-particle optics (8 atoms, 400 k-points, 200-point k-mesh for the optics, 104 bands, k·p interpolation between the k-points): 53 s on 4 vCPUs (AMD EPYC)."]}}